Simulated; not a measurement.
{"formula": "Sr3Ca", "space_group": "Pm-3m", "property": "optical response and colour of a metal", "method": {"name": "r²SCAN", "program": "dft", "known_error": "In our tests on 21 metals, its reflectance near 633 nm missed the measured one by 4 percentage points in the median, but by 19 to 28 in copper, TiN and AuAl₂, and in an earlier test by 38 in VN."}, "notes": ["The spectrum is that of independent particles, without local fields or spin–orbit coupling. The free electrons' damping isn't calculated, but taken as 0.1 eV. The transitions between bands are smeared by 0.1 eV, and their lifetimes, which would smooth peaks and dips, are left out.", "A reflectance is a flat surface's at normal incidence, and the colour is that of its mirror reflection in daylight. They and ε are means over polarisations. The film is free-standing and has that mean ε, and the sunlight is AM1.5G. The sphere is far smaller than the wavelength, and a value for a range is a mean over photon energy.", "These are the figures of the magnetic order that is given, and can change much with that order. The plasma energy and colour can be far off if the moments are false.", "The lowest plasmon is taken as the first energy at which ε₁ rises through zero with an ε₂ under 2, or under 5 if that zero is sharp. The strongest peak of energy loss can lie far higher."], "caution": "The crystal's structure or ground state is in some doubt; see the notes after the results.", "structure": {"cell": {"a": 5.971}, "sites": [["Sr", "3c", 0, 0.5, 0.5], ["Ca", "1a", 0, 0, 0]], "relaxed_in": "r²SCAN", "starting_structure": "a calculated one from the Alexandria database"}, "values": {"unscreened_plasma_energy_of_free_electrons_eV": 3.23, "lowest_plasmon_eV": 4.24, "interband_onset_eV": null, "width_of_clear_window_above_plasmon_eV": 0.14, "reflectance_percent": {"450 nm": 58, "550 nm": 75, "633 nm": 75, "650 nm": 75}, "permittivity_at_633_nm": {"ε1": -8.7, "ε2": 4.8}, "interband_ε2": {"0.5 eV": 50, "0.75 eV": 29, "1 eV": 24, "1.25 eV": 16, "1.5 eV": 11, "2 eV": 4.4, "3 eV": 2.2, "5 eV": 1.6}, "plasmonic_quality_−ε1/ε2_at_633_nm": 1.8, "colour_CIELAB": {"L*": 89, "a*": -4, "b*": 12, "C*": 13}, "sunlight_absorbed_by_an_opaque_piece_percent": 29, "daylight_through_a_10_nm_film_percent": 64, "absorption_of_a_small_sphere_in_water_um2_per_um3": {"400 to 700 nm": 79, "700 to 1350 nm": 6.9}, "mean_interband_ε2_from_800_to_2500_nm": 24}, "ground_state": {"method": "r²SCAN", "program": "dft", "energy_above_hull_meV_per_atom": 21, "magnetic_order": "ferromagnetic", "kind_of_order_is_decided_in_this_method": false}, "notes_on_the_results": {"notes": ["With the transitions between bands, the lowest plasmon lies at 4.24 eV, where the mean ε₁ rises through zero and ε₂, with the free electrons' part, is 0.78.", "Up to 8 eV, the mean ε₂ of the transitions between bands has a local peak of 2.1 at 5.6 eV. It is already over 1 at 0.3 eV, the lowest energy that is looked at, so no onset is given. But it falls under 1 higher up. Counting only energies below 5 eV, it stays there longest from 3.84 eV, and that stretch ends at 4.39 eV. It stays under 1 from the plasmon up to 4.39 eV, which is a clear window of 0.14 eV.", "Between 0.5 and 5 eV, a small sphere of it in water absorbs with its most prominent peak at 2.60 eV, where its cross-section for each volume is 140 μm² per μm³ and ε is −3.5 + 2.0i. The sphere's plasmon needs ε₁ near −3.5 and a small ε₂.", "The remaining notes are on the crystal's structure and ground state.", "The magnetic order is undecided, since no order with opposed spins was tried. DFT often gives a metal weak moments that the real one lacks, so this one's may not be real."]}, "run_times": {"this_property": ["r²SCAN single point with independent-particle optics (4 atoms, 11×11×11 k-mesh, 99 bands, k·p interpolation between the k-points, spin-polarised): 2.7 min on 4 vCPUs (Intel Xeon)."]}}